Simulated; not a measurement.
{"formula": "Lu2O3", "space_group": "Ia-3", "property": "relaxed structure and ground state", "method": {"name": "revPBE+D3", "program": "dft", "in_general": "The crystal is relaxed with density functional theory in a plane-wave PAW code, using revPBE+D3, with spin. That is revPBE, a GGA functional, with the D3(BJ) correction for dispersion forces. DFT starts from a learned potential's guess (PET-MAD or PET-OMat) where that lies near the starting structure, and from the starting structure too where the guess goes far. A few collinear magnetic orders are tried wherever a moment survives, and the relaxation keeps the starting symmetry unless such an order lowers it. All this is at 0 K, for perfectly ordered crystals, without zero-point energy, spin–orbit coupling or a Hubbard U."}, "structure": {"cell": {"a": 10.394}, "sites": [["Lu", "8a", 0, 0, 0], ["Lu", "24d", 0.283, 0, 0.25], ["O", "48e", 0.0972, 0.1424, 0.6296]], "relaxed_in": "revPBE+D3", "starting_structure": "a published one from the Crystallography Open Database, whose coordinates are uncertain", "before_relaxation": {"space_group": "Ia-3", "cell": {"a": 10.396}, "sites": [["Lu", "8a", 0, 0, 0], ["Lu", "24d", 0.28, 0, 0.25], ["O", "48e", 0.105, 0.135, 0.63]]}}, "values": {"volume_Å3_per_atom": 14.04, "density_g_per_cm3": 9.42, "formation_energy_eV_per_atom": -3.516, "band_gap_eV": 3.74, "least_direct_gap_eV": 3.74, "magnetic_order": "none"}, "measured": ["Measured at an unlisted temperature: a = 10.396 Å (Bommer, Zeitschrift für anorganische und allgemeine Chemie 241, 273, 1939; COD 1537844). Cells that old were often given in kX units, and so may be 0.2% too short. The relaxed volume is 0.1% smaller. Only the cell is compared, since that entry's coordinates are uncertain."], "notes_on_the_results": {"notes": ["Relaxed Lu₂O₃: space group Ia-3, 40 atoms in the primitive cell, 14.04 Å³ per atom, 9.42 g/cm³", "Neighbours: Lu1 has 6 O at 2.24 Å [LuO₆ octahedron, angles 80 to 100°]. Lu2 has 6 O (2 at 2.19, 2 at 2.22 and 2 at 2.30 Å). O has 4 Lu at 2.19 to 2.30 Å. The shortest Lu–Lu distance is 3.44 Å.", "Formation energy: −3.516 eV per atom, from hcp Lu (space group P6_3/mmc) and O₂ molecules.", "Magnetism: no moments survive from a start with parallel spins.", "Band gap (revPBE+D3): 3.74 eV, direct, at Γ."]}, "run_times": {"this_calculation": ["The learned potential PET-MAD, first guess at the structure, which DFT may not use (40 atoms): 10 s on 4 vCPUs (Intel Xeon).", "revPBE+D3 single point, 2 runs (40 atoms): 16 s (4×4×4 k-mesh) and 32 s (3×3×3 k-mesh, spin-polarised) on 4 vCPUs (AMD EPYC).", "revPBE+D3 relaxation (40 atoms, 3×3×3 k-mesh, 6 steps): 10 s on 16 vCPUs (AMD EPYC).", "revPBE+D3 single point with band energies (40 atoms, 3×3×3 k-mesh, bands at 25 k-points): 24 s on 16 vCPUs (Intel Xeon).", "revPBE+D3 single point with band energies (40 atoms, 3×3×3 k-mesh, bands at 2 k-points): 13 s on 4 vCPUs (AMD EPYC).", "s-dftd3, D3 dispersion energies at several volumes (40 atoms): 1 s on 4 vCPUs (Intel Xeon).", "Together these used 14 vCPU-minutes."]}}